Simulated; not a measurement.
{"formula": "ZrIr", "space_group": "Pm-3m", "property": "an error bar on a formation energy", "method": {"name": "BEEF-vdW's ensemble, starting from the crystal as relaxed in r²SCAN", "program": "VASP 6.6.1", "settings": {"compare": "elements"}, "run_in": "BEEF-vdW", "as_run": ["Energies in BEEF-vdW, by VASP. Each spread is one standard deviation over its ensemble of functionals, with the structures and densities held.", "The crystal was relaxed again in BEEF-vdW, without spin, as its ground state had no moments, and its volume grew by 1.8%."], "by_quantity": ["formation energy: BEEF-vdW, with its ensemble's spread"], "in_general": "The crystal, its elements and competing phases are relaxed in BEEF-vdW, a trained functional with an ensemble of variants (Wellendorff et al., 2012). Of our 124 nonmagnetic compounds, 65% had a measured enthalpy within one spread. BEEF-vdW's formation enthalpies were 0.18 eV per atom too shallow for insulators, 0.12 for carbides, nitrides and borides, and about right for intermetallics. The spread misses errors that all variants share, as in NiO. VASP gives the energies, their parts, forces and stresses, and ASE makes the ensemble's members from the parts. Our own scripts step the structures to their minima, take differences between phases, and work out the members' spread and shares."}, "notes": ["Energies in BEEF-vdW, by VASP. Each spread is one standard deviation over its ensemble of functionals, with the structures and densities held.", "It wasn't set against any competing phase."], "values": {"formation_energy_in_BEEF-vdW_in_eV_per_atom": -0.801, "spread_of_the_formation_energy_over_BEEF-vdW's_ensemble_in_eV_per_atom": 0.103}, "structure": {"cell": {"a": 3.293}, "sites": [["Zr", "1a", 0, 0, 0], ["Ir", "1b", 0.5, 0.5, 0.5]], "relaxed_in": "r²SCAN", "starting_structure": "a calculated one from the Materials Project"}, "notes_on_the_results": {"notes": ["The crystal was relaxed again in BEEF-vdW, without spin, as its ground state had no moments, and its volume grew by 1.8%.", "Formation energy: −0.801 eV per atom, with a spread of 0.103, from hcp Zr (space group P6_3/mmc) and fcc Ir (space group Fm-3m)."], "on_the_method": {"uncertainty_of_the_calculation": {"formation energy": "0.1 eV per atom"}}}, "run_times": {"this_calculation": ["VASP, BEEF-vdW single point (2 atoms, 128 k-points, light settings): 9 s on 16 vCPUs (AMD EPYC).", "The learned potential PET-OMat, finite-difference Hessian to precondition DFT's relaxation, 2 runs (2 atoms): 8 to 11 s each on 4 vCPUs (AMD EPYC).", "VASP, BEEF-vdW relaxation, 2 runs (2 atoms, 3 steps): 39 s (1,372 k-points) and 69 s (3,456 k-points) on 16 vCPUs (AMD EPYC).", "VASP, BEEF-vdW single point with its error ensemble, 3 runs: from 21 s (1 atom, 19×19×19 k-mesh) to 28 s (2 atoms, 3,456 k-points) on 16 vCPUs (AMD EPYC), summing to 76 s.", "Together these used 53 vCPU-minutes."]}}